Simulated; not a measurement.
{"formula": "ZnInTiF6", "space_group": "C2/c", "property": "magnetic ground state among collinear orders", "method": {"name": "r²SCAN+U (U = 1.4 eV on Ti)", "program": "dft", "known_error": "On oxides and halides with a U in our tests, it told rightly whether a magnet has a net moment or is an antiferromagnet in 158 of 184, missed measured ordered moments by 0.3 μB on average, and gave an order to 10 of 11 that really have none. Its competing phases and elements may have used any of our builds. Put on one zero, their energies agreed within 0.13 meV per atom in nine of ten, but about one magnetic run in fifty ended in another state."}, "notes": ["The moments are spins alone, and a site's is that within a sphere whose radius is about 0.4 of its atom's shortest bond.", "This is the lowest state found from 11 collinear starts.", "In our tests on five chlorides and bromides, the gap in r²SCAN with a U was up to 1.5 eV too narrow. We have tested no fluoride, whose gap may be several eV too narrow.", "A U can give moments to a compound with one d electron that really has none, as it does the metal SrVO₃, and VO₂, whose ions really pair.", "With a U, an order of the d orbitals can distort a crystal far more than it really does."], "caution": "Some of these results are doubtful; see the notes after them.", "structure": {"cell": {"a": 5.43, "b": 9.421, "c": 11.662, "beta": 90.11}, "sites": [["Zn", "4e", 0, 0.3299, 0.25], ["In", "4a", 0, 0, 0], ["Ti", "4e", 0, 0.6647, 0.25], ["F", "8f", 0.1206, 0.4985, 0.6591], ["F", "8f", 0.1806, 0.1927, 0.6584], ["F", "8f", 0.1924, 0.1884, 0.156]], "relaxed_in": "r²SCAN+U (U = 1.4 eV on Ti)", "starting_structure": "a calculated one from the Alexandria database"}, "values": {"magnetic_order": "ferromagnetic", "kind_of_order_is_decided_in_this_method": false, "net_moment_μB_per_formula_unit": 1.0, "magnetisation_T": 0.078, "site_moments_μB": {"Ti": 0.73}}, "ground_state": {"method": "r²SCAN+U", "program": "dft", "energy_above_hull_meV_per_atom": 56}, "notes_on_the_results": {"notes": ["The lowest orders that were compared lie within 1 meV per magnetic atom of each other, so in this method the crystal would order only below about 10 K, if at all, unless other pairs of spins couple more strongly.", "The crystal's relaxation began in space group P-31c with 18 atoms in the primitive cell, and didn't keep that symmetry.", "The magnetic order is undecided, since the lowest states are too close to rank with confidence. One of them has opposed spins and no net moment, and the values are for another.", "The electrons with a U may settle in several states, and this is the lowest that a search found in this cell. The orbitals with a U have less symmetry than the starting structure, and the atoms were free to follow."]}}